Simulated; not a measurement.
{"film": "Mo3Si", "face": "Mo₃Si(110)", "precursor": "Mo(C6H6)2", "co_reactants": ["SiH3CH3"], "abbreviations": {"C6H6": "benzene, C6H6"}, "about": "A calculated cycle of thermal atomic layer deposition (ALD), in growth on one face of the film itself, so it says nothing of nucleation on another material. Its values are calculated, and use a measurement only where they say so. The precursor and the process may never have been tried, and volatility wasn't calculated. * marks an adsorbed species, (g) a gas and (s) a solid. Formulas show which atoms are joined, and no multiple bonds.", "caveat": "In rev-vdW-DF2's tests of this slab with Cl, CO and an adatom, a finer k-mesh than the energies' moved an energy of adsorption by up to 0.008 eV (0.5%), a wider cell (where the site was the same) by 0.005 eV (0.3%), and more held layers by 0.05 eV (3.1%), where the percentages are of those energies' mean size.", "series": ["Thermal ALD on Mo₃Si(110) with SiH3CH3, in which the metal's precursor changes", "Thermal ALD on Mo₃Si(110) from Mo(C6H6)2, in which the co-reactant changes", "Thermal ALD from Mo(C6H6)2 and SiH3CH3, in which the film or its face changes"], "conditions": "Mo(C6H6)2 at 10 Pa for 2 s, then SiH3CH3 at 100 Pa for 10 s, each followed by 5 s in vacuum.", "method": {"slab": "The slab was cut from the crystal at rev-vdW-DF2's lattice (a = 4.891 Å), and is 6.7 Å thick, with its lowest 44% of atoms held and Si outermost. In rev-vdW-DF2 it had the lowest surface energy of 15 endings of 5 low-index faces that aren't polar, each in its smallest cell, at chemical potentials midway between those of the film's equilibria with its two neighbouring solids.", "dft": "Plane-wave PAW DFT in our DFT code. Each adsorbed fragment and each step was calculated alone on a slab about 11 to 14 Å wide. Learned potentials proposed poses and paths, and rev-vdW-DF2 gave the structures and the adsorbates' harmonic vibrations. r²SCAN+rVV10, optB88-vdW and RPBE are single points on those. optB88-vdW is close kin to rev-vdW-DF2, so their agreement shows little. RPBE has no dispersion, and can leave a molecule unbound on those structures, which acts as a false barrier to its landing, so its kinetics means little for bulky precursors.", "network": "The steps were listed by rule: the loss of each ligand, the scissions of small fragments, chosen transfers of H and of ligands, and the ways to volatile products. A step outside that list may be faster. A metal complex or silane that any of our cycles doses is taken only in the pose in which it lands, even where a step makes it on the face. Some have a form that is lower by 0.2 to about 2 eV, so such a step can be far too slow. A larger ligand breaks down only by the one or two routes that a rough search with the learned potential PET-MAD found easiest, and takes H in one order. That choice matters: for one Ru precursor, adding other cycles' carbon fragments cut the growth 7 to 600 times, and the precursor's own deposition thousands of times.", "rates": "Harmonic transition-state theory, on the adsorbates' own modes less a saddle's lowest, with those under 50 cm⁻¹ raised to that, and ideal gases with their full entropy. There's no tunnelling, and equivalent paths count once. Diffusion and a molecule's landing in its adsorbed state are assumed to have no barrier. An atom joins or leaves a solid, with no barrier, as a bare adatom. On a flat face a lone one usually lies well above the solid, so the last ligand may leave more easily at a real step or island. A metal atom can also do so with one of the face's O, as at a kink, and in a further run with one halogen. Either can give etching, which may or may not be real. Where DFT's layers of a compound film's own elements, or of Al or Zn, gather into islands, atoms also pass straight between those and the solids, which can speed etching as well as growth, though a step's values are a lone adatom's. Other atoms first have to leave theirs.", "simulation": "Our own mean-field rate equations, with 15 sites a nm² and nothing fitted to measurements, ran from the clean face for up to 100 cycles. Residues can go on building up for thousands, so even a growth that isn't marked as still changing may later fall, or stop. By-products never return, one with a metal, Si or B but no C or H leaves no faster than its vapour pressure in that functional allows (where it isn't also a reactant, and the calculated solids and 100 Pa of O2 can make it up; RPBE's is often many powers of ten above the others', and can give false etching), and the face keeps its structure. In a cycle, residues stay on top and block the face, and a solid that their chemical potentials favour is only noted. The precursor was also run by itself, on the steps that all its cycles on this face share, and once more with its metal's carbides, nitrides, oxides and phosphides free to grow and one atomic layer of the film within reach. Any carbon of its own can also become graphite, with no barrier, in a third such run, and in no other. In those three its own O, and its N except on a nitride, are crowded as its other fragments are. No other solid has a surface of its own, so the model can miss the growth of an oxide that ends a real window. The cycles ended sooner only where they repeated exactly, or were very slow to integrate. Any others are marked as still changing if their deposit varied by over 5% plus 0.005 atoms a nm² in the last 30, unless they swing. A swing's mean can depend on the time steps. The metal and each calculated compound of the film's two elements can grow, with no barrier to nucleation or to mixing, though a bare metal atom reaches a compound only through its pure solid, and one atomic layer of the earlier film can react in each cycle, or in the whole of a reactant's run by itself. Many windows rest on that depth. Si or B that nothing takes up stays adsorbed, so its dose limits itself by assumption. Bare foreign adatoms that are under 1e-20 a site name no solid, unless the face also holds islands of them, or bare carbon chains.", "crowding": "A fragment's binding weakens as in DFT's layers of it, or of one with the same two or more atoms other than H, and steeply beyond the densest, which a small cell can make too sharp for a large ligand. Any other, and NH3, is raised by the layer's spreading pressure times its van der Waals footprint, and if it's volatile by at most its binding. Any attraction in DFT's layers is left out, unless single atoms gather into islands. A gas with a calculated vapour pressure counts as volatile above 1e-4 Pa, a sharp switch that can itself start or stop the growth. Only this cycle's own layers lend their curves, so another cycle on this face may crowd the same fragment differently. A molecule that may lie on top of the layer takes almost no room, so one that evaporates slowly can pile up past a layer. A metal complex's saddle is raised as its reactants are, and any other by the mean of its two sides. There are no hydrogen bonds between unlike species, so NH3 and H2O are hindered too much. In 5678 of our rev-vdW-DF2 calculations of a fragment or a saddle in a layer of another, made after this rule was chosen, the mean rise was 0.52 eV, and 0.80 eV by this rule, whose mean error was 0.50 eV (77% of the rises' mean size). 40% of those layers were of O, CO, Cl or F, and 75% on pure metals. A full layer can jam, since a step's products need their whole size in it, which can give a false lack of growth. Growth can be very sensitive to those sizes: making one residue 7% smaller cut one cycle's a hundredfold, and giving fragments that differ only in H their own sizes, in place of one, moved some onsets by over 200 K, in several functionals alike. The model also assumes that H crowds only H, that bare metal atoms crowd only each other, that a co-reactant's own O, N, halogen, Si, B, Al or Zn species crowd only each other (but for O beside a halide or oxide precursor), and that all the rest crowd each other. In DFT's layers those groups do crowd each other. The assumption stands in for a real layer's defects and for reactions on top of it, so the groups' amounts can add up to more than a real face holds. One further run has a single group. Where a layer was calculated in two cells, and its lone fragment binds more strongly in the wider one than in the narrower, that gain is left out, as is any smaller repulsion."}, "checks_against_measurements": ["This model missed our pass mark against published processes (70% of each outcome right, and temperatures within 50 K, better than guessing their median and 75% in order). So did an earlier version, whose cases guided its changes. It ran at its own doses, on flat faces, and is fitted to no case, but wasn't built blind to any. Growth counted, self-limited or not, at any temperature that the paper tried, unless one foreign solid stayed favoured. The figures are rev-vdW-DF2's. Its new cases are too few for a pass. Of 6 processes that grew the metal, it grew it in 3, but all of those are just old cases with one more dose. In 6 that grew an oxide or a nitride, it grew no metal, but nothing else either. For 7 precursors, its temperatures of decomposition were a mean 219 K from the published ones (42% of the absolute temperature; +162 K with its sign), or 120 K (23%; +40 K) if their carbon can become graphite, against 85 K for guessing their median. Many of the published ones are only upper bounds, and one is disputed. On the old cases, which are no test of the changes, it grew the metal in 19 of the 24 that did (RPBE in 4, and rev-vdW-DF2 in 2 if every adsorbate crowds every other), and wrongly in 3 of the 11 that didn't. It was off by 78 K (16%; +58 K) in 18 lowest reported temperatures of growth, against 47 K for guessing, and by 267 K (50%; +255 K) in 8 of decomposition, or 126 K (24%; +37 K) with graphite, against 86 K. Temperatures outside 50 to 650 °C count as those ends, and without graphite 9 of the 15 precursors didn't decompose below 650 °C. Most of the processes that grew the metal burn the ligands of Ru, Rh or Ir, and none confirms the model's growth from a chloride, or of a silicide or an aluminide.", "Against the tabulated enthalpies of 26 whole reactions of 12 precursors (halides, carbonyls and RuO₄), for each molecule of precursor, the mean absolute error was 1.57 eV (47% of the mean size) in rev-vdW-DF2, 1.59 (47%) in r²SCAN+rVV10, 1.94 (57%) in optB88-vdW and 1.76 (52%) in RPBE. Every one was too far uphill in every method, so the methods' spread doesn't show this error. VASP repeated three of them in all but RPBE, and was a further 0.05 to 0.36 eV uphill (2% to 13% of the error). In rev-vdW-DF2, 93 differences between them of over 0.3 eV (5.1 on average) were 15% off, and 95% had the right sign. So rev-vdW-DF2 missed our pass mark (0.5 eV and 15%). For 3 that burn two precursors' ligands, the mean absolute error was 5.53 eV (8.9% of the mean size) in rev-vdW-DF2, 4.46 (7.1%) in r²SCAN+rVV10, 5.67 (9.1%) in optB88-vdW and 4.88 (7.8%) in RPBE. So rev-vdW-DF2 missed our pass mark (the same).", "Against 15 barriers of small molecules on Ru, Rh, Ir and NiAl, derived from measurements (three are those of functionals that match molecular beams, one of them RPBE), the mean absolute error was 0.41 eV (46% of the mean size) in rev-vdW-DF2, 0.50 (55%) in r²SCAN+rVV10, 0.35 (39%) in optB88-vdW and 0.16 (18%) in RPBE. On average rev-vdW-DF2 put the 7 from the gas 0.56 eV (77%) too low, the 5 splittings on the surface 0.29 eV (31%) too low and the 3 recombinations 0.28 eV (22%) too high. In rev-vdW-DF2, 29 differences between them of over 0.2 eV (0.87 on average) were 58% off, and 86% had the right sign. So rev-vdW-DF2 missed our pass mark (0.2 eV and 25%, with differences under 50% off and 85% right in sign). RPBE met it. Trends between faces are barely tested. No measured case had a halogen, a precursor or a large ligand, or was on Mo or a silicide.", "Against 9 binding energies of H, O and small molecules on Ru, Rh and Ir, derived from measurements, the mean absolute error was 0.33 eV (29% of the mean size) in rev-vdW-DF2, 0.49 (43%) in r²SCAN+rVV10, 0.33 (29%) in optB88-vdW and 0.29 (25%) in RPBE. In rev-vdW-DF2, all of them were too strong. RPBE's error is mostly that of NH₃ and two alkanes, which it binds too weakly or not at all. In rev-vdW-DF2, 7 differences between them of over 0.2 eV (0.61 on average) were 25% off, and 100% had the right sign. So rev-vdW-DF2 missed our pass mark (0.2 eV and 25%, with differences under 50% off and 85% right in sign). Trends between faces are barely tested. No measured case had a halogen, a precursor or a large ligand, or was on Mo or a compound."], "this_network": {"fragments": 56, "steps": {"with a saddle": 69, "with no saddle on their lowest proposed path": 1, "with an estimated top": 1}, "layers": 11}, "how_steps_are_given": "Each functional's list is the reaction energy and the barrier (electronic, in eV), and log10 of the rate constant per second at 200, 300 and 400 °C. All are for the bare face, and count from reactants that lie apart, so crowding changes them. A rate is the constant times each reactant's coverage, and a landing's is for one site at its dose's pressure. The bonds and the prefactor are rev-vdW-DF2's, and the prefactor goes with the electronic barrier at 300 °C. The lists of fastest steps rank only scissions, chosen transfers and desorption, and not additions or most other reverse steps, which may be faster.", "cycle": {"simulation": "rev-vdW-DF2's at 400 °C", "outcome": "no growth of Mo3Si, with solid SiC favoured", "route": "A closed route for one unit of film, which doesn't run at any useful rate. It's pieced together from the commonest steps in any of that simulation's cycles, with a preference for taking up a co-reactant and for ordinary by-products. It builds more of a large ligand than it takes up, by running that ligand's breakdown backwards. That is unlikely to be real, as the listed steps can make few other large molecules.", "net": {"reaction": "3 Mo(C6H6)2(g) + SiH3CH3(g) → Mo3Si(s) + 37/6 C6H6(g) + 5/2 H2(g)", "electronic energy, and free energy at 200, 300 and 400 °C with each gas at 1 bar, in eV": {"rev-vdW-DF2": [-5.04, -8.31, -8.94, -9.58], "r²SCAN+rVV10": [-4.96, -8.23, -8.86, -9.5], "optB88-vdW": [-5.11, -8.38, -9.02, -9.65], "RPBE": [-5.89, -9.16, -9.79, -10.43]}, "agreement": "The functionals agree on the sign at 300 °C, where they differ by up to 0.93 eV, or 10% of its mean size.", "by_other_methods": {"about": "Enthalpy at 298 K, partly from measurement. The gases and the solid's free atoms are in each method, in Gaussians, with rev-vdW-DF2's vibrations. The atoms condense by their elements' measured enthalpies of sublimation (CRC Handbook, 2000), and a compound forms from its elements in rev-vdW-DF2. It has no spin–orbit coupling, whose lowering of a heavy atom would put deposition further downhill. No rate or simulation uses it. Against the tabulated enthalpies of 12 reductions of gaseous halides and oxides by H₂, the mean absolute error was 0.46 eV (20% of the mean size) in ωB97M-V, 0.55 (23%) in ωB97M(2) and 0.35 (15%) in CCSD(T). So ωB97M-V missed our pass mark (0.5 eV and 15%). On the 26 reactions by which the slabs' methods were checked, the mean absolute error was 0.72 eV (21% of the mean size) in ωB97M-V, 0.85 (25%) in ωB97M(2) and 0.32 (9.4%) in CCSD(T). On the 3 that burn ligands, the mean absolute error was 1.68 eV (2.7% of the mean size) in ωB97M-V, 1.68 (2.7%) in ωB97M(2) and 0.32 (2.1%) in CCSD(T) (on the 1 that gave a value). No scored case had Rh or Ir.", "enthalpy_at_25_°C_eV": {"CCSD(T)": -5.7, "ωB97M-V": -7.1, "ωB97M(2)": -4.49}}}, "doses": [{"dose": "Mo(C6H6)2", "sum": "3 Mo(C6H6)2(g) + 21/4 C2* + Si* → Mo3Si(s) + 31/4 cyclo[CCCHCHCHCH]* + 5/2 H2(g)", "steps": [{"step": "Mo(C6H6)2(g) → Mo(C6H6)2*", "times": "3", "rev-vdW-DF2": [-0.96, 0.0, 3.7, 3.7, 3.6], "r²SCAN+rVV10": [-1.09, 0.0, 3.7, 3.7, 3.6], "optB88-vdW": [-1.08, 0.0, 3.7, 3.7, 3.6], "RPBE": [-0.01, 0.0, -0.4, -0.1, 0.1]}, {"step": "Mo(C6H6)2* → Mo(cyclo[CCHCHCHCHCH])(C6H6)* + H*", "times": "3", "rev-vdW-DF2": [-1.42, 0.62, 6.7, 7.7, 8.4], "r²SCAN+rVV10": [-1.4, 0.68, 6.1, 7.2, 7.9], "optB88-vdW": [-1.35, 0.7, 5.9, 7.0, 7.8], "RPBE": [-0.58, 1.02, 2.5, 4.2, 5.4], "bonds_at_the_saddle": "C–H 1.49 Å", "log10_prefactor": 13.2}, {"step": "Mo(cyclo[CCHCHCHCHCH])(C6H6)* → Mo(C6H6)* + cyclo[CCHCHCHCHCH]*", "times": "3", "rev-vdW-DF2": [-0.59, 0.44, 8.1, 8.9, 9.5], "r²SCAN+rVV10": [-0.62, 0.37, 8.8, 9.5, 10.0], "optB88-vdW": [-0.45, 0.43, 8.2, 8.9, 9.5], "RPBE": [-0.43, 0.3, 9.5, 10.1, 10.5], "bonds_at_the_saddle": "Mo–C 3.04 Å", "log10_prefactor": 12.7}, {"step": "Mo(C6H6)* → Mo(cyclo[CCHCHCHCHCH])* + H*", "times": "3", "rev-vdW-DF2": [0.54, 1.67, -3.7, -0.9, 1.1], "r²SCAN+rVV10": [0.52, 1.75, -4.6, -1.6, 0.5], "optB88-vdW": [0.63, 1.75, -4.6, -1.6, 0.5], "RPBE": [0.8, 1.85, -5.6, -2.5, -0.2], "bonds_at_the_saddle": "C–H 1.77 Å", "log10_prefactor": 13.8}, {"step": "Mo(cyclo[CCHCHCHCHCH])* → Mo* + cyclo[CCHCHCHCHCH]*", "times": "3", "note": "Its lowest proposed path had no saddle. Any further barrier is the height of a pose on that path over the lowest one.", "rev-vdW-DF2": [1.49, 1.56, -2.1, 0.9, 3.1], "r²SCAN+rVV10": [1.64, 1.7, -3.5, -0.2, 2.1], "optB88-vdW": [1.39, 1.39, -0.6, 2.0, 3.9], "RPBE": [1.49, 1.49, -1.6, 1.2, 3.2], "log10_prefactor": 14.7}, {"step": "cyclo[CCHCHCHCHCH]* → cyclo[CCCHCHCHCH]* + H*", "times": "6", "rev-vdW-DF2": [0.37, 0.78, 6.4, 7.7, 8.5], "r²SCAN+rVV10": [0.4, 0.85, 5.7, 7.1, 8.0], "optB88-vdW": [0.41, 0.81, 6.1, 7.4, 8.3], "RPBE": [0.28, 0.66, 7.7, 8.8, 9.5], "bonds_at_the_saddle": "C–H 1.62 Å", "log10_prefactor": 14.5}, {"step": "C2* + H* → CHC*", "times": "7/2", "rev-vdW-DF2": [-0.51, 0.44, 8.7, 9.5, 10.1], "r²SCAN+rVV10": [-0.48, 0.51, 7.9, 8.9, 9.5], "optB88-vdW": [-0.56, 0.42, 8.9, 9.6, 10.2], "RPBE": [-0.61, 0.41, 9.1, 9.8, 10.3], "bonds_at_the_saddle": "C–H 1.53 Å", "log10_prefactor": 13.4}, {"step": "C2* → 2 C*", "times": "7/4", "rev-vdW-DF2": [1.4, 1.71, -4.6, -1.5, 0.6], "r²SCAN+rVV10": [1.55, 1.89, -6.5, -3.1, -0.7], "optB88-vdW": [1.43, 1.79, -5.4, -2.2, 0.1], "RPBE": [1.37, 1.66, -4.1, -1.1, 1.0], "bonds_at_the_saddle": "C–C 2.10 Å", "log10_prefactor": 13.5}, {"step": "C* + H* → CH*", "times": "7/2", "rev-vdW-DF2": [-1.02, 0.28, 10.7, 11.2, 11.6], "r²SCAN+rVV10": [-1.06, 0.35, 9.9, 10.5, 11.0], "optB88-vdW": [-1.1, 0.25, 11.1, 11.5, 11.8], "RPBE": [-1.14, 0.27, 10.8, 11.3, 11.6], "bonds_at_the_saddle": "C–H 1.61 Å", "log10_prefactor": 13.7}, {"step": "CHC* + CH* → CHCHC*", "times": "7/2", "rev-vdW-DF2": [-0.94, 0.75, 4.9, 6.3, 7.3], "r²SCAN+rVV10": [-1.03, 0.81, 4.3, 5.8, 6.9], "optB88-vdW": [-0.99, 0.72, 5.3, 6.6, 7.6], "RPBE": [-1.08, 0.65, 6.0, 7.2, 8.1], "bonds_at_the_saddle": "C–C 2.08 Å", "log10_prefactor": 12.9}, {"step": "2 CHCHC* → CCHCHCHCHC*", "times": "7/4", "rev-vdW-DF2": [0.58, 1.73, -5.3, -2.1, 0.1], "r²SCAN+rVV10": [0.68, 1.81, -6.2, -2.9, -0.5], "optB88-vdW": [0.69, 1.74, -5.5, -2.2, 0.0], "RPBE": [0.74, 1.75, -5.5, -2.3, 0.0], "bonds_at_the_saddle": "C–C 2.10 Å", "log10_prefactor": 13.0}, {"step": "CCHCHCHCHC* → cyclo[CCCHCHCHCH]*", "times": "7/4", "rev-vdW-DF2": [-0.32, 1.13, 2.3, 4.5, 6.1], "r²SCAN+rVV10": [-0.36, 1.24, 1.2, 3.6, 5.3], "optB88-vdW": [-0.56, 0.96, 4.2, 6.1, 7.4], "RPBE": [-0.91, 0.63, 7.7, 8.9, 9.8], "bonds_at_the_saddle": "C–C 2.20 Å", "log10_prefactor": 14.5}, {"step": "2 H* → H2*", "times": "5/2", "rev-vdW-DF2": [-0.2, 0.04, 13.0, 13.1, 13.1], "r²SCAN+rVV10": [-0.16, 0.1, 13.0, 13.1, 13.1], "optB88-vdW": [-0.27, 0.0, 13.0, 13.1, 13.1], "RPBE": [-0.3, 0.0, 13.0, 13.1, 13.1], "bonds_at_the_saddle": "H–H 1.39 Å", "log10_prefactor": 13.4}, {"step": "H2* → H2(g)", "times": "5/2", "rev-vdW-DF2": [0.38, 0.38, 11.6, 12.2, 12.5], "r²SCAN+rVV10": [0.45, 0.45, 10.9, 11.5, 12.0], "optB88-vdW": [0.32, 0.32, 12.2, 12.6, 12.9], "RPBE": [0.16, 0.16, 13.0, 13.1, 13.1], "log10_prefactor": 15.5}, {"step": "Mo* → Mo(s)", "times": "3", "reaction_energy_eV": {"rev-vdW-DF2": -1.19, "r²SCAN+rVV10": -1.27, "optB88-vdW": -1.19, "RPBE": -1.09}}, {"step": "3 Mo(s) + Si* → Mo3Si(s)", "reaction_energy_eV": {"rev-vdW-DF2": -0.87, "r²SCAN+rVV10": -1.03, "optB88-vdW": -0.8, "RPBE": -0.95}}]}, {"dose": "SiH3CH3", "sum": "31/4 cyclo[CCCHCHCHCH]* + SiH3CH3(g) → 37/6 C6H6(g) + 21/4 C2* + Si*", "steps": [{"step": "cyclo[CCCHCHCHCH]* → CCHCHCHCHC*", "times": "19/12", "rev-vdW-DF2": [0.32, 1.45, -1.4, 1.2, 3.1], "r²SCAN+rVV10": [0.36, 1.59, -2.9, 0.0, 2.0], "optB88-vdW": [0.56, 1.52, -2.1, 0.7, 2.6], "RPBE": [0.91, 1.54, -2.3, 0.5, 2.4], "bonds_at_the_saddle": "C–C 2.20 Å", "log10_prefactor": 14.0}, {"step": "CCHCHCHCHC* → 2 CHCHC*", "times": "19/12", "rev-vdW-DF2": [-0.58, 1.14, 1.2, 3.3, 4.8], "r²SCAN+rVV10": [-0.68, 1.13, 1.3, 3.4, 4.8], "optB88-vdW": [-0.69, 1.05, 2.2, 4.1, 5.5], "RPBE": [-0.74, 1.01, 2.6, 4.5, 5.8], "bonds_at_the_saddle": "C–C 2.10 Å", "log10_prefactor": 13.3}, {"step": "SiH3CH3(g) → SiH3CH3*", "rev-vdW-DF2": [-1.43, 0.0, 5.1, 5.0, 5.0], "r²SCAN+rVV10": [-1.54, 0.0, 5.1, 5.0, 5.0], "optB88-vdW": [-1.3, 0.0, 5.1, 5.0, 5.0], "RPBE": [-0.75, 0.0, 5.1, 5.0, 5.0]}, {"step": "SiH3CH3* → SiH2CH3* + H*", "rev-vdW-DF2": [0.02, 0.31, 10.1, 10.6, 10.9], "r²SCAN+rVV10": [-0.05, 0.26, 10.6, 11.0, 11.3], "optB88-vdW": [0.14, 0.38, 9.3, 10.0, 10.4], "RPBE": [0.09, 0.31, 10.0, 10.5, 10.9], "bonds_at_the_saddle": "Si–H 1.82 Å", "log10_prefactor": 13.3}, {"step": "SiH2CH3* → SiHCH3* + H*", "rev-vdW-DF2": [0.12, 0.12, 11.7, 12.0, 12.2], "r²SCAN+rVV10": [0.15, 0.15, 11.3, 11.7, 11.9], "optB88-vdW": [0.13, 0.13, 11.5, 11.8, 12.0], "RPBE": [0.15, 0.15, 11.3, 11.6, 11.9], "bonds_at_the_saddle": "Si–H 2.34 Å", "log10_prefactor": 13.0}, {"step": "CHCHC* → CHC* + CH*", "times": "19/6", "rev-vdW-DF2": [0.94, 1.69, -3.6, -0.6, 1.5], "r²SCAN+rVV10": [1.03, 1.84, -5.2, -1.9, 0.4], "optB88-vdW": [0.99, 1.7, -3.8, -0.7, 1.4], "RPBE": [1.08, 1.73, -4.1, -1.0, 1.2], "bonds_at_the_saddle": "C–C 2.08 Å", "log10_prefactor": 14.2}, {"step": "SiHCH3* → SiCH3* + H*", "rev-vdW-DF2": [0.25, 0.25, 10.7, 11.3, 11.6], "r²SCAN+rVV10": [0.23, 0.23, 11.0, 11.5, 11.8], "optB88-vdW": [0.31, 0.31, 10.1, 10.8, 11.2], "RPBE": [0.3, 0.3, 10.2, 10.8, 11.3], "bonds_at_the_saddle": "Si–H 2.45 Å", "log10_prefactor": 13.5}, {"step": "SiCH3* → CH3* + Si*", "rev-vdW-DF2": [0.12, 1.04, 1.6, 3.5, 4.8], "r²SCAN+rVV10": [0.2, 1.16, 0.2, 2.4, 3.8], "optB88-vdW": [0.17, 1.1, 1.0, 3.0, 4.3], "RPBE": [0.26, 1.19, 0.0, 2.2, 3.7], "bonds_at_the_saddle": "C–Si 2.21 Å", "log10_prefactor": 12.6}, {"step": "CH3* → CH2* + H*", "rev-vdW-DF2": [0.63, 0.87, 3.8, 5.2, 6.2], "r²SCAN+rVV10": [0.65, 0.94, 3.1, 4.6, 5.7], "optB88-vdW": [0.71, 0.94, 3.0, 4.5, 5.6], "RPBE": [0.88, 1.08, 1.6, 3.4, 4.6], "bonds_at_the_saddle": "C–H 1.76 Å", "log10_prefactor": 12.8}, {"step": "CH2* → CH* + H*", "rev-vdW-DF2": [0.31, 0.49, 9.0, 9.8, 10.3], "r²SCAN+rVV10": [0.35, 0.58, 8.0, 8.9, 9.5], "optB88-vdW": [0.41, 0.54, 8.5, 9.3, 9.9], "RPBE": [0.45, 0.58, 8.1, 9.0, 9.6], "bonds_at_the_saddle": "C–H 1.82 Å", "log10_prefactor": 14.1}, {"step": "2 CH* → C2H2*", "times": "25/12", "rev-vdW-DF2": [-0.38, 0.58, 6.7, 7.8, 8.6], "r²SCAN+rVV10": [-0.45, 0.61, 6.4, 7.6, 8.4], "optB88-vdW": [-0.4, 0.62, 6.4, 7.6, 8.4], "RPBE": [-0.45, 0.59, 6.7, 7.8, 8.6], "bonds_at_the_saddle": "C–C 2.16 Å", "log10_prefactor": 13.0}, {"step": "C2H2* → CHC* + H*", "times": "25/12", "rev-vdW-DF2": [0.52, 0.79, 5.9, 7.2, 8.1], "r²SCAN+rVV10": [0.54, 0.88, 5.0, 6.4, 7.4], "optB88-vdW": [0.61, 0.86, 5.1, 6.5, 7.5], "RPBE": [0.75, 1.02, 3.5, 5.2, 6.4], "bonds_at_the_saddle": "C–H 1.64 Å", "log10_prefactor": 14.1}, {"step": "CHC* → C2* + H*", "times": "21/4", "rev-vdW-DF2": [0.51, 0.95, 4.4, 6.0, 7.1], "r²SCAN+rVV10": [0.48, 0.99, 4.0, 5.6, 6.8], "optB88-vdW": [0.56, 0.98, 4.1, 5.7, 6.9], "RPBE": [0.61, 1.02, 3.7, 5.4, 6.6], "bonds_at_the_saddle": "C–H 1.53 Å", "log10_prefactor": 14.3}, {"step": "cyclo[CCCHCHCHCH]* + H* → cyclo[CCHCHCHCHCH]*", "times": "37/6", "rev-vdW-DF2": [-0.37, 0.4, 9.1, 9.9, 10.4], "r²SCAN+rVV10": [-0.4, 0.45, 8.7, 9.5, 10.1], "optB88-vdW": [-0.41, 0.4, 9.2, 9.9, 10.4], "RPBE": [-0.28, 0.38, 9.4, 10.1, 10.6], "bonds_at_the_saddle": "C–H 1.62 Å", "log10_prefactor": 13.4}, {"step": "cyclo[CCHCHCHCHCH]* + H* → C6H6*", "times": "37/6", "rev-vdW-DF2": [-0.2, 0.81, 5.2, 6.7, 7.8], "r²SCAN+rVV10": [-0.2, 0.91, 4.2, 5.9, 7.1], "optB88-vdW": [-0.38, 0.71, 6.2, 7.6, 8.5], "RPBE": [-0.76, 0.3, 10.6, 11.2, 11.6], "bonds_at_the_saddle": "C–H 1.73 Å", "log10_prefactor": 13.8}, {"step": "C6H6* → C6H6(g)", "times": "37/6", "rev-vdW-DF2": [0.53, 0.53, 10.2, 11.0, 11.5], "r²SCAN+rVV10": [0.58, 0.58, 9.6, 10.5, 11.1], "optB88-vdW": [0.62, 0.62, 9.2, 10.2, 10.8], "RPBE": [-0.25, 0.0, 13.0, 13.1, 13.1], "log10_prefactor": 15.6}]}]}, "competing_reactions": {"fastest_steps_of_each_reactant_and_ligand": {"Mo(C6H6)2*": [{"step": "Mo(C6H6)2* → Mo(C6H6)2(g)", "rev-vdW-DF2": [0.96, 0.96, 7.0, 8.5, 9.6], "r²SCAN+rVV10": [1.09, 1.09, 5.6, 7.4, 8.6], "optB88-vdW": [1.08, 1.08, 5.7, 7.5, 8.7], "RPBE": [0.01, 0.01, 13.0, 13.1, 13.1], "log10_prefactor": 17.0}, {"step": "Mo(C6H6)2* → Mo(cyclo[CCHCHCHCHCH])(C6H6)* + H*", "values": "as above"}, {"step": "Mo(C6H6)2* → Mo(C6H6)* + C6H6*", "note": "Its top isn't a converged saddle, but is held where a learned potential's was.", "rev-vdW-DF2": [-2.21, -9.8, -5.6, -2.7], "r²SCAN+rVV10": [-2.22, 2.35, -10.8, -6.5, -3.5], "optB88-vdW": [-2.18, 2.22, -9.4, -5.3, -2.5], "RPBE": [-1.77, 2.04, -7.5, -3.8, -1.2], "log10_prefactor": 14.2}], "SiH3CH3*": [{"step": "SiH3CH3* → SiH2CH3* + H*", "values": "as above"}, {"step": "SiH3CH3* → SiH3* + CH3*", "rev-vdW-DF2": [0.18, 0.89, 3.2, 4.8, 5.9], "r²SCAN+rVV10": [0.16, 0.88, 3.3, 4.9, 6.0], "optB88-vdW": [0.22, 0.96, 2.4, 4.2, 5.4], "RPBE": [0.23, 0.99, 2.2, 3.9, 5.2], "bonds_at_the_saddle": "C–Si 2.26 Å", "log10_prefactor": 12.6}, {"step": "SiH3CH3* → SiH3CH3(g)", "rev-vdW-DF2": [1.43, 1.43, 2.0, 4.6, 6.3], "r²SCAN+rVV10": [1.54, 1.54, 0.7, 3.5, 5.4], "optB88-vdW": [1.3, 1.3, 3.4, 5.7, 7.3], "RPBE": [0.75, 0.75, 9.2, 10.5, 11.4], "log10_prefactor": 17.1}], "C6H6*": [{"step": "C6H6* → C6H6(g)", "values": "as above"}, {"step": "C6H6* → cyclo[CCHCHCHCHCH]* + H*", "rev-vdW-DF2": [0.2, 1.01, 3.0, 4.6, 5.7], "r²SCAN+rVV10": [0.2, 1.11, 1.9, 3.7, 5.0], "optB88-vdW": [0.38, 1.09, 2.1, 3.8, 5.1], "RPBE": [0.76, 1.06, 2.4, 4.1, 5.3], "bonds_at_the_saddle": "C–H 1.73 Å", "log10_prefactor": 13.5}]}, "the_precursor_alone": {"about": "One dose and purge of the precursor on the clean face at 400 °C, in rev-vdW-DF2's simulation.", "gases_given_off_less_taken_up_per_nm2": {"H2(g)": 5.5, "Mo(C6H6)2(g)": -1.5, "C2H2(g)": 0.055}, "left_on_each_nm2": {"C2*": 3.8, "cyclo[CCCHCHCHCH]*": 1.7}, "one_of_its_routes": "Mo(C6H6)2(g) → Mo(s) + 2 cyclo[CCCHCHCHCH]* + 2 H2(g)", "steps": [{"step": "Mo(C6H6)2(g) → Mo(C6H6)2*", "values": "as above"}, {"step": "Mo(C6H6)2* → Mo(cyclo[CCHCHCHCHCH])(C6H6)* + H*", "values": "as above"}, {"step": "Mo(cyclo[CCHCHCHCHCH])(C6H6)* → Mo(C6H6)* + cyclo[CCHCHCHCHCH]*", "values": "as above"}, {"step": "Mo(C6H6)* → Mo(cyclo[CCHCHCHCHCH])* + H*", "values": "as above"}, {"step": "Mo(cyclo[CCHCHCHCHCH])* → Mo* + cyclo[CCHCHCHCHCH]*", "values": "as above"}, {"step": "cyclo[CCHCHCHCHCH]* → cyclo[CCCHCHCHCH]* + H*", "times": "2", "values": "as above"}, {"step": "2 H* → H2*", "times": "2", "values": "as above"}, {"step": "H2* → H2(g)", "times": "2", "values": "as above"}, {"step": "Mo* → Mo(s)", "values": "as above"}]}, "by_thermodynamics": {"about": "Each reactant's most favourable overall reaction by itself or with the film, whatever its rate, among the calculated solids and this network's gases, by rev-vdW-DF2's free energy at 300 °C.", "Mo(C6H6)2": {"reaction": "69/4 Mo3Si(s) + Mo(C6H6)2(g) → 23/4 Mo5Si3(s) + 12 Mo2C(s) + 6 H2(g)", "electronic energy, and free energy at 200, 300 and 400 °C with each gas at 1 bar, in eV": {"rev-vdW-DF2": [-4.71, -9.29, -9.92, -10.58], "r²SCAN+rVV10": [-2.77, -7.35, -7.99, -8.64], "optB88-vdW": [-4.64, -9.22, -9.86, -10.52], "RPBE": [-1.45, -6.02, -6.66, -7.32]}, "agreement": "The functionals agree on the sign at 300 °C, where they differ by up to 3.26 eV, or 38% of its mean size."}, "SiH3CH3": {"reaction": "11/4 Mo3Si(s) + SiH3CH3(g) → 5/4 Mo5Si3(s) + Mo2C(s) + 3 H2(g)", "electronic energy, and free energy at 200, 300 and 400 °C with each gas at 1 bar, in eV": {"rev-vdW-DF2": [-0.38, -1.69, -1.89, -2.1], "r²SCAN+rVV10": [-0.08, -1.39, -1.59, -1.8], "optB88-vdW": [-0.2, -1.51, -1.71, -1.92], "RPBE": [0.13, -1.18, -1.38, -1.59]}, "agreement": "The functionals agree on the sign at 300 °C, where they differ by up to 0.51 eV, or 31% of its mean size."}}, "decomposition_in_the_gas": {"method": "Single points in Gaussian bases in our DFT code, on PBE0-D3(BJ) structures, for the single steps that a search with the learned potential OrbMol-v2 found likeliest. Saddles have transition-state theory's rates, and bonds that break without one a ceiling, from rejoining at every collision. The rates are for 10 Pa of the vapour in 100 Pa of N2, and are forward ones alone, so less is lost where the products rejoin. Surfaces, chains and routes of several steps aren't counted, and can be far faster. Against 5 measured rates of silanes' and aluminium alkyls' eliminations at high pressure, the rates were off by a mean factor of 18.1 in ωB97M-V, 19.8 in PBE0-D3(BJ) and 86.0 in r²SCAN-D4. As free-energy barriers, in ωB97M-V, 8 differences between them of over 0.2 eV (0.68 on average) were 29% off, and 100% had the right sign. So ωB97M-V missed our pass mark (tenfold, with differences under 50% off and 85% right in sign). No transition metal's rate was checked, nor the slowing at low pressure. These rates aren't in the simulation.", "Mo(C6H6)2": {"fastest_at_400_°C": "Mo(C6H6)2 → Mo(C6H6) + C6H6", "doubts": ["Some of these results are doubtful; see the notes after them."], "log10 of a ceiling on the calculated channels' forward rate per second at 200, 300 and 400 °C": {"ωB97M-V": [-17.1, -10.8, -6.5], "PBE0-D3(BJ)": [-18.5, -12.0, -7.5], "r²SCAN-D4": [-19.0, -12.4, -7.8], "ωB97M(2)": [-22.4, -15.2, -10.2], "CCSD(T)": [-21.3, -14.3, -9.4]}, "notes_on_the_results": {"doubts": ["ωB97M-V's energy of Mo(C6H6)2 → Mo(C6H6) + C6H6 is 38 kJ/mol below CCSD(T)'s 370 (both electronic), so the main value is unsure."]}}, "SiH3CH3": {"fastest_at_400_°C": "SiH3CH3 → SiHCH3 + H2", "doubts": ["This molecule is one of the check's. At 915 °C and high pressure, ωB97M-V's rate for single molecules is 1.8 times too slow."], "log10 of the calculated channels' forward rate per second at 200, 300 and 400 °C": {"ωB97M-V": [-14.1, -9.2, -5.7], "PBE0-D3(BJ)": [-12.9, -8.2, -4.9], "r²SCAN-D4": [-12.6, -7.9, -4.7], "ωB97M(2)": [-15.1, -10.0, -6.4], "CCSD(T)": [-14.6, -9.5, -6.0]}}}}, "simulated_growth": {"about": "Simulated every 25 °C. Growth is the metal's atoms a nm² in the last cycle, and counts from 0.15. It's unlimited, as in chemical vapour deposition, if it's over 30 or if a dose of the precursor by itself still deposits over a quarter as much after 200 to 1,900 s of it, on the shared steps, which lack any traps or routes that this cycle's add. That deposit may then still be changing, by tenfold or more. What one reactant deposits otherwise is named at about that share, and etching is a net loss of the metal. Such rates assume an endless supply of gas. Self-limited growth needn't be saturated, since the cycle may clear the residues that stop a reactant by itself. A window is where growth is self-limited, the metal's share of the deposit is within 9 at.% of the film's, the precursor doesn't go on depositing with its residues, and no foreign solid is named. One is named only if it's favoured at the end of every dose (in unlimited growth, of the precursor's), among the elements and the incomplete set of compounds, nearly all binary, that were calculated. The face also has to hold over one atom a nm² of each of its foreign elements, even if only in whole ligands, so a solid may be favoured within a window too. Of several, the one that gains most for each of its atoms is named, though another may be more stable. All four functionals put every checked deposition from a halide, a carbonyl or RuO4 too far uphill, by about half of its enthalpy's mean size, so a lack of growth, or etching, may be false even where they agree.", "doubt": "The precursor's carbon has no sink in the model's main runs, so any that stays shuts the face, and limits the growth by assumption. A lack of deposition by the precursor alone, or a window's upper end, is therefore no sign that it's stable. In the other limit, if its carbon can also become graphite with no barrier, which may be too easy, the precursor alone first goes on depositing at 300 °C in rev-vdW-DF2. Only bare C atoms and chains become graphite, so any other fragments can jam the face, and delay that by over 100 K. ", "rev-vdW-DF2": {"outcomes": {"50 to 175 °C": "no growth of Mo3Si, with solid C favoured", "200 to 650 °C": "no growth of Mo3Si, with solid SiC favoured"}, "°C": [100, 150, 200, 250, 300, 350, 400], "Mo in a cycle": [0, 0, 0, 0, 0, 0, 0], "Si in a cycle": [0.011, 0, 0, 0, 0, 0, 0], "Mo from the precursor alone, with no sink for its carbon": [0, 0, 0, 0.017, 0, 0, 0], "Mo from the precursor alone, if its residues can form solids, and its carbon graphite, with no barrier": [0, 0, 0, 0.017, 0.43, 2.1, 16], "still_changing_in_the_last_cycle": "150 °C", "C left in broken ligands by its first dose": [9.3, 9.3, 9.3, 9.8, 15, 19, 18], "at_400_°C_where_the_cycles_give_no_growth": {"left_on_each_nm2": {"Si*": 18, "C2*": 7.4}, "most_limiting_step": "None was found within a few cycles, but making C2H2* → C2H2(g) ten times faster both ways helps later. Over the last 20 of 200 more cycles the mean growth is 4.3e-05 with that haste, and 2.3e-06 without. No other step was followed so long."}}, "r²SCAN+rVV10": {"outcomes": {"50 to 175 °C": "no growth of Mo3Si, with solid C favoured", "200 to 650 °C": "no growth of Mo3Si, with solid SiC favoured"}, "°C": [100, 150, 200, 250, 300, 350, 400], "Mo in a cycle": [0, 0, 0, 0, 0, 0, 0], "Si in a cycle": [0, 0.054, 0, 0, 0, 0, 0], "Mo from the precursor alone, with no sink for its carbon": [0, 0, 0, 0.0099, 0, 0, 0], "Mo from the precursor alone, if its residues can form solids, and its carbon graphite, with no barrier": [0, 0, 0, 0.0099, 0, 0.73, 2.7], "still_changing_in_the_last_cycle": "150 °C", "C left in broken ligands by its first dose": [9.3, 9.3, 9.3, 9.4, 11, 18, 18], "at_400_°C_where_the_cycles_give_no_growth": {"left_on_each_nm2": {"Si*": 18, "C2*": 6.8, "cyclo[CCCHCHCHCH]*": 0.27}}}, "optB88-vdW": {"outcomes": {"50 to 200 °C": "no growth of Mo3Si, with solid C favoured", "225 to 650 °C": "no growth of Mo3Si, with solid SiC favoured"}, "°C": [100, 150, 200, 250, 300, 350, 400], "Mo in a cycle": [0, 0, 0, 0, 0, 0, 0], "Si in a cycle": [0, 0.064, 0, 0, 0, 0, 0], "Mo from the precursor alone, with no sink for its carbon": [0, 0, 0, 0.0097, 0, 0, 0], "Mo from the precursor alone, if its residues can form solids, and its carbon graphite, with no barrier": [0, 0, 0, 0.0097, 0.069, 1.3, 4.4], "C left in broken ligands by its first dose": [9.3, 9.3, 9.3, 9.4, 11, 18, 18], "at_400_°C_where_the_cycles_give_no_growth": {"left_on_each_nm2": {"Si*": 18, "C2*": 7.4}, "most_limiting_step": "Mo(C6H6)2* → Mo(cyclo[CCHCHCHCHCH])(C6H6)* + H*, in the dose and purge of Mo(C6H6)2. Its barrier on the bare face is 0.70 eV. Made ten times faster both ways, it raises the growth a few cycles later from 0.00018 to 0.0017, the most of 22 tried that pile up no residue. Over the last 20 of 200 more cycles the mean growth is 0.0018 with that haste, and 0.00018 without."}}, "RPBE": {"outcomes": {"50 to 200 °C": "no growth of Mo3Si, with solid C favoured", "225 to 425 °C": "no growth of Mo3Si, with solid SiC favoured", "450 to 650 °C": "no growth of Mo3Si"}, "°C": [100, 150, 200, 250, 300, 350, 400], "Mo in a cycle": [0, 0, 0, 0, 0, 0, 0], "Si in a cycle": [0.072, 0, 0, 0, 0, 0, 0], "Mo from the precursor alone, with no sink for its carbon": [0, 0, 0, 0, 0, 0, 0], "Mo from the precursor alone, if its residues can form solids, and its carbon graphite, with no barrier": [0, 0, 0, 0, 0, 0, 0], "still_changing_in_the_last_cycle": "100 °C", "C left in broken ligands by its first dose": [0, 0, 0, 0, 0, 0, 0], "at_400_°C_where_the_cycles_give_no_growth": {"left_on_each_nm2": {"Si*": 18, "C2*": 0.64}}}, "rev-vdW-DF2, if every adsorbate crowds every other": {"50 to 200 °C": "no growth of Mo3Si, with solid C favoured", "225 °C": "no growth of Mo3Si, with solid SiC favoured", "250 to 650 °C": "no growth of Mo3Si"}}, "one_simulated_cycle": {"about": "Cycle 100 of rev-vdW-DF2's simulation at 400 °C, on each nm². Only the largest amounts are given.", "doses": [{"dose": "Mo(C6H6)2", "gases_given_off_less_taken_up": {}, "left_after_its_purge": {"Si*": 18, "C2*": 7.4}, "change_in_solids": {}}, {"dose": "SiH3CH3", "gases_given_off_less_taken_up": {}, "left_after_its_purge": {"Si*": 18, "C2*": 7.4}, "change_in_solids": {}}]}, "simulated_window_up_to_400_°C": {"rev-vdW-DF2": "none", "r²SCAN+rVV10": "none", "optB88-vdW": "none", "RPBE": "none", "agreement": "No functional has one.", "rev-vdW-DF2, if every adsorbate crowds every other": "none"}}